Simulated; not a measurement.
{"formula": "BiSbTe3", "space_group": "P2/m", "property": "refractive index and optical absorption", "method": {"name": "r²SCAN+rVV10 by independent particles, moved to HSE06's gap, without excitons, local fields, phonons or spin–orbit coupling", "program": "dft", "known_error": "In our test on PbTe, whose gap spin–orbit coupling nearly closes, this method falsely made it a solar cell of 28% efficiency."}, "notes": ["Local fields would lower the index and the absorption most for light polarised perpendicular to its layers. In our tests on four layered semiconductors, that index less the one within the layers was 0.2 to 0.6 too high, so a large birefringence may be half the real one, and a small one many times too small or of the wrong sign. If p, d or f levels of Bi, Sb and Te form a band edge, spin–orbit coupling mixes them, which can brighten a weak or forbidden transition, though not one that parity forbids.", "The onsets share the error of HSE06's gap. In our tests on 56 compounds of Tl, Pb or Bi, HSE06 without spin–orbit coupling missed the measured gap by 0.5 eV on average, and was usually too wide.", "The remaining notes are on the crystal's structure and ground state.", "The ground state's two gaps alone don't show whether spin–orbit coupling has inverted the bands.", "Without spin–orbit coupling, the gap in r²SCAN+rVV10 of a compound of Pb, Bi or Po can be far wider than the real one, as it is in PbTe and Bi₂Te₃.", "With spin–orbit coupling a gap in r²SCAN+rVV10 is usually too narrow, unless the bands are inverted, so it needn't be nearer the real one than the gap without."], "caution": "Some of these results are doubtful; see the notes after them.", "structure": {"cell": {"a": 7.521, "b": 4.338, "c": 10.715, "beta": 103.49}, "sites": [["Bi", "2m", 0.3964, 0, 0.1946], ["Sb", "2n", 0.1015, 0.5, 0.8087], ["Te", "1a", 0, 0, 0], ["Te", "1e", 0.5, 0.5, 0], ["Te", "2m", 0.207, 0, 0.6467], ["Te", "2n", 0.2762, 0.5, 0.3593]], "relaxed_in": "r²SCAN+rVV10", "starting_structure": "an ordered model of a disordered alloy, made by putting other elements into a structure from the Materials Project or the Crystallography Open Database and relaxing it with the learned potential PET-OMat"}, "values": {"refractive_index_at_long_wavelengths": 5.47, "electronic_permittivity": 30.0, "refractive_index_at_589_nm": 6.49, "refractive_index_at_589_nm_by_polarisation": {"along b": 5.97, "along a": 5.8, "perpendicular to the ab plane": 7.69}, "birefringence_at_long_wavelengths": 0.38, "birefringence_at_589_nm": 1.883, "abbe_number": null, "onset_of_direct_absorption_at_1_per_μm_eV": 0.85, "onset_above_band_gap_eV": 0.22, "onset_of_direct_absorption_at_10_per_μm_eV": 1.14, "direct_absorption_at_589_nm_per_μm": 95, "efficiency_of_an_ideal_solar_cell_0.5_μm_thick_by_direct_absorption_percent": 17.9}, "ground_state": {"method": "r²SCAN+rVV10", "program": "dft", "energy_above_hull_meV_per_atom": 0, "magnetic_order": "none"}, "notes_on_the_results": {"notes": ["Spin–orbit coupling takes much of HSE06's gap, so this spectrum, which lacks it, may be far from the real one.", "Every transition is moved up by 0.16 eV, which makes the least direct gap 0.63 eV, as in HSE06. That is also its band gap.", "The transition across r²SCAN+rVV10's least direct gap, at Γ, is weak: its Kane energy 2|p|²/m is 0.57 eV, as a mean over polarisations. The first transition at that point whose mean Kane energy is 1 eV or more lies 0.23 eV higher.", "The polarisations' onsets lie close together: their spread, from where one reaches 1 per μm to where all do, is 0.02 eV.", "Up to 8 eV, the mean ε₂, smoothed, has peaks of 59 at 2.2 eV and 6.0 at 7.4 eV.", "Light of 589 nm lies above the direct gap, so the index there is the real part of a complex one, which we haven't tested and which can change fast with the wavelength. The mean index doesn't rise from 656 nm to 486, where it is 6.77 and 4.06, so it has no Abbe number.", "Sunlight (AM1.5G) offers 61.2 mA/cm² above the band gap of 0.63 eV, of which a film 500 nm thick on a mirror, with no reflection at its front, absorbs 54.4. With only the radiative loss of a perfect absorber with that gap, a film's efficiency would be 17.9%.", "Spin–orbit coupling, which is left out, narrows the least direct gap by 0.45 eV, and may move the onsets by as much. A solar cell's efficiency could be far from this one.", "Spin–orbit coupling may invert these bands, which would make this spectrum's edge false."]}, "run_times": {"this_property": ["HSE06 single point with band energies (10 atoms, 50 k-points, bands at 8 k-points): 36 s on 16 vCPUs (AMD EPYC).", "r²SCAN+rVV10 single point with independent-particle optics, 2 runs (10 atoms, 96 k-points): 31 s (1 k-point for the optics, 14 empty bands) and 13 min (59 empty bands) on 4 vCPUs (AMD EPYC).", "Together these used 65 vCPU-minutes."]}}